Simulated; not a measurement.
{"material": "amorphous SiO₂/largely crystalline HfO₂ with an oxide layer of 75% Sm and 25% P", "family": "dipole layers between amorphous silica and largely crystalline hafnia", "design": {"dopant": "Sm", "codopant": "P", "share": 25}, "added_cations_1e14_per_cm2": {"P": 1.81, "Sm": 5.44}, "method": "Learned potentials made this structure. NEP89 quenched the two films, and PET-MAD relaxed them, and then, with every mass set to 25 u, melted the middle of the stack at 5000 K, held it at 3200 K for 4.5 ps, cooled it to 1400 K in 9 ps and then to 100 K, and relaxed it. r²SCAN in our DFT code at 500 eV (PAW, Γ point, dipole correction) then relaxed it for up to 12 steps, towards 0.12 eV/Å. Atoms tagged 0 stayed where the potentials put them, and those tagged 2 moved as one body. The undoped stacks' and crystalline oxides' values were calculated beforehand in our DFT code, with the same PAW files. A threshold shift is the vacuum step of a blank, which is the same stack with a layer of HfO₂, less this stack's. The learned potential is poor for open 4f shells, so it melted Y in place of Sm, and only the DFT relaxation tells the two apart. There Sm is trivalent, with its 4f electrons held in the core, so their levels are left out of the gap. In trials with P alone, no chain of bonds joined the silica to the hafnia in 3 of 16 cells. The shift of such a cell is that of two separate faces with the oxide between them, and not of a bonded gate stack.", "check_against_measurements": "This method missed its check: for six elements, differences between mean shifts were 0.32 V off, where 0.25 was allowed and predicting no change gives 0.44. That supports a large change's direction, and not its size. The other quantities are unchecked. No measured shift was compared for P. No measured shift was compared for Sm.", "limits": "There is no silicon channel, gate metal or fixed charge, and the layer was put at the interface by hand. The potentials have no explicit long-range electrostatics. PET-MAD's energies favour large dipoles more than r²SCAN's do, so it probably exaggerates differences between layers. The slab's free faces can set its gap. The melt's height is fixed by an assumed volume for each oxide, which the added thickness mostly repeats.", "note": "This is one small glass. Its step scatters from glass to glass by 0.6 to 1.2 V, depending on the layer, so only the mean of many is a prediction. A state's shares are as our DFT code divides it among the atoms, and another division would give other shares.", "caution": "Some of these results are doubtful; see the notes after them.", "zero_of_the_shifts": "The blank only adds HfO₂ to HfO₂, which should shift nothing, yet its vacuum step lies 0.26 ± 0.05 V from that of the stack with no layer, for an unknown cause. So the zero of these shifts is unsure by about that much, and those from the blank were mostly more negative than the measured ones.", "threshold_shift_of_all_cells_V": {"mean": -0.531, "standard_error": 0.08, "cells": 126, "mean_from_the_stack_with_no_layer": -0.278}, "r2SCAN": {"vacuum_step_hafnia_less_silica_eV": -1.789, "slab_gap_eV": 3.904, "highest_filled_state_shares": {"O": 0.95, "Si": 0.02, "Hf": 0.01, "P": 0.0, "Sm": 0.02}, "lowest_empty_state_shares": {"O": 0.4, "Si": 0.0, "Hf": 0.6, "P": 0.0, "Sm": 0.0}, "threshold_shift_V": 0.361, "largest_force_left_eV_per_angstrom": 0.067, "dopants": {"P": {"effective_coordination_number": 3.96, "oxygen_bond_angstrom": 1.544, "share_of_its_oxygens_on_Si": 0.0, "share_of_its_oxygens_on_Hf": 0.38}, "Sm": {"effective_coordination_number": 5.21, "oxygen_bond_angstrom": 2.295, "share_of_its_oxygens_on_Si": 0.32, "share_of_its_oxygens_on_Hf": 0.61}}, "Si_O_Si_bridges": 44, "oxygens_on_one_Si": 8, "O_O_bonds": 0}, "structure_from_the_learned_potentials": {"cell_angstrom": [10.5, 10.5, 30.0], "elements": "O Si Si Si O O O Si O O O Si Si O Si O Si Si Si O Si O O Si O O O Si Si O O O O O Si O O Si O O Si O O O O Si O O Si O O O O Si O Si O O O Si Si O O Si O O O O O O O O O O O O O O O Hf O O O Hf O O O Hf O O Hf O Hf O O O O Hf O O O Hf O O Hf O O Hf Hf Hf O O O Hf O Hf O O O O O Hf Hf Hf Hf O O O Hf Hf O O Hf O O O Hf Hf Hf O Hf O O O P O Sm O Sm O O P O Sm O O O O O Sm O O O Sm Sm O", "tags": "0011110000011011100100011010011000111010011111001101010011111000110111101221211111121212122121112112222112212112212122121212211112221222112122211111111111111111111111", "positions_angstrom": [[3.377, 3.662, 6.038], [4.443, 4.417, 7.022], [7.166, 6.576, 9.264], [3.724, 0.9, 12.369], [7.752, 7.515, 12.604], [1.428, 6.516, 12.181], [4.053, 10.207, 8.487], [3.452, 9.07, 7.484], [10.32, 10.194, 5.852], [0.429, 7.787, 7.135], [9.6, 4.135, 7.35], [3.799, 8.666, 12.011], [4.902, 10.3, 9.858], [0.727, 4.237, 5.394], [4.55, 3.609, 12.873], [4.193, 0.9, 10.829], [0.937, 7.915, 11.445], [1.226, 7.245, 8.483], [0.24, 4.218, 8.468], [3.234, 4.608, 13.022], [5.361, 7.169, 6.966], [0.87, 9.965, 8.307], [9.397, 2.346, 5.361], [8.446, 8.36, 11.482], [0.801, 1.194, 10.124], [4.699, 8.564, 6.58], [8.265, 1.953, 10.764], [9.644, 3.925, 5.763], [10.428, 0.563, 8.982], [2.235, 8.89, 11.64], [9.044, 10.392, 9.42], [4.219, 6.012, 6.899], [7.773, 5.666, 7.994], [6.551, 6.678, 5.974], [1.419, 2.135, 11.247], [4.837, 3.639, 11.245], [9.978, 3.849, 9.842], [0.819, 9.331, 6.807], [4.463, 2.02, 13.253], [2.749, 7.837, 8.322], [1.814, 3.294, 6.241], [8.189, 7.692, 9.968], [2.159, 1.268, 12.381], [4.084, 9.942, 13.064], [3.236, 1.766, 15.683], [2.947, 5.94, 12.124], [6.019, 4.172, 6.629], [0.948, 5.666, 8.58], [7.843, 0.428, 10.346], [6.409, 0.33, 9.586], [9.992, 1.498, 7.728], [10.036, 8.5, 11.931], [1.41, 1.772, 5.831], [3.714, 4.086, 10.117], [2.364, 9.515, 6.356], [7.235, 5.285, 6.484], [3.981, 7.158, 12.583], [2.38, 3.201, 10.519], [0.68, 7.752, 9.883], [9.236, 3.22, 11.13], [1.638, 2.017, 16.109], [4.112, 3.984, 8.547], [5.928, 7.349, 8.494], [10.37, 1.303, 6.147], [6.639, 5.646, 10.437], [0.071, 2.683, 11.995], [1.483, 3.366, 7.839], [7.826, 9.891, 11.569], [4.787, 8.923, 10.747], [8.536, 4.055, 12.278], [3.298, 5.601, 10.564], [8.346, 4.826, 5.368], [1.623, 1.344, 20.978], [3.369, 5.35, 22.822], [10.368, 0.099, 22.818], [8.657, 1.466, 20.984], [6.868, 7.878, 22.631], [6.575, 4.59, 19.801], [8.957, 3.944, 20.092], [3.246, 7.827, 20.428], [5.095, 6.708, 20.979], [1.662, 9.051, 20.509], [3.293, 6.18, 19.241], [10.369, 3.876, 24.207], [4.113, 3.749, 19.182], [8.617, 2.583, 24.579], [5.377, 1.38, 17.067], [1.618, 1.213, 23.101], [3.494, 1.196, 18.901], [5.117, 7.835, 24.587], [3.369, 3.875, 24.204], [7.029, 1.681, 18.922], [5.12, 1.212, 23.101], [6.724, 7.053, 18.882], [1.557, 6.624, 21.047], [1.969, 3.25, 17.244], [3.367, 2.624, 22.618], [4.018, 2.729, 17.351], [5.206, 1.734, 20.935], [1.622, 5.023, 24.638], [3.368, 0.097, 22.815], [8.618, 6.468, 23.118], [1.618, 2.582, 24.572], [8.352, 0.415, 16.868], [6.76, 4.547, 15.72], [8.619, 10.279, 24.635], [10.369, 5.352, 22.826], [6.562, 8.132, 20.573], [10.367, 9.132, 24.214], [10.478, 2.681, 20.534], [4.812, 9.221, 20.259], [5.118, 2.581, 24.573], [10.361, 2.628, 22.62], [5.097, 5.559, 18.748], [5.119, 5.022, 24.637], [0.002, 7.816, 20.46], [10.359, 7.879, 22.632], [8.616, 7.836, 24.593], [7.243, 9.776, 19.683], [6.867, 2.626, 22.619], [7.764, 5.47, 17.262], [8.618, 1.216, 23.104], [7.054, 2.781, 20.524], [5.12, 6.464, 23.115], [6.87, 3.875, 24.206], [9.95, 9.347, 19.204], [8.093, 3.289, 15.272], [5.14, 4.353, 16.974], [3.262, 2.509, 20.505], [3.368, 9.131, 24.21], [6.87, 5.351, 22.823], [1.62, 10.278, 24.632], [8.331, 5.651, 19.166], [5.117, 10.278, 24.633], [1.616, 7.836, 24.585], [8.62, 5.024, 24.639], [5.49, 0.201, 18.847], [8.722, 0.411, 18.826], [6.868, 9.13, 24.213], [1.598, 3.785, 20.145], [1.618, 6.465, 23.115], [6.869, 0.098, 22.818], [3.366, 7.876, 22.63], [8.513, 6.996, 20.88], [3.286, 7.707, 16.973], [10.351, 1.577, 18.919], [6.849, 7.698, 16.525], [10.248, 6.359, 18.971], [9.438, 2.325, 14.056], [9.076, 0.236, 14.476], [3.462, 8.638, 15.778], [8.306, 10.033, 15.571], [5.607, 9.408, 17.423], [1.564, 5.203, 18.376], [2.208, 6.643, 16.797], [5.719, 4.168, 13.788], [4.666, 6.961, 17.177], [6.788, 6.287, 14.868], [2.937, 8.574, 18.251], [6.983, 5.616, 12.547], [0.74, 2.646, 14.976], [6.819, 9.834, 15.114], [8.769, 8.645, 16.012], [1.507, 10.455, 18.78], [4.743, 10.426, 15.578], [1.206, 0.636, 16.781]]}, "structure_after_r2SCAN": {"cell_angstrom": [10.5, 10.5, 30.0], "elements": "O Si Si Si O O O Si O O O Si Si O Si O Si Si Si O Si O O Si O O O Si Si O O O O O Si O O Si O O Si O O O O Si O O Si O O O O Si O Si O O O Si Si O O Si O O O O O O O O O O O O O O O Hf O O O Hf O O O Hf O O Hf O Hf O O O O Hf O O O Hf O O Hf O O Hf Hf Hf O O O Hf O Hf O O O O O Hf Hf Hf Hf O O O Hf Hf O O Hf O O O Hf Hf Hf O Hf O O O P O Sm O Sm O O P O Sm O O O O O Sm O O O Sm Sm O", "tags": "0011110000011011100100011010011000111010011111001101010011111000110111101221211111121212122121112112222112212112212122121212211112221222112122211111111111111111111111", "positions_angstrom": [[3.377, 3.662, 6.038], [4.443, 4.417, 7.022], [7.144, 6.558, 9.264], [3.654, 0.885, 12.364], [7.586, 7.581, 12.637], [1.33, 6.489, 12.139], [4.053, 10.207, 8.487], [3.452, 9.07, 7.484], [10.32, 10.194, 5.852], [0.429, 7.787, 7.135], [9.6, 4.135, 7.35], [3.706, 8.652, 12.004], [4.874, 10.295, 9.873], [0.727, 4.237, 5.394], [4.402, 3.602, 12.941], [4.168, 0.906, 10.84], [0.848, 7.896, 11.43], [1.226, 7.245, 8.483], [0.24, 4.218, 8.468], [3.072, 4.585, 13.016], [5.361, 7.169, 6.966], [0.87, 9.965, 8.307], [9.397, 2.346, 5.361], [8.356, 8.363, 11.513], [0.794, 1.2, 10.121], [4.699, 8.564, 6.58], [8.231, 1.969, 10.76], [9.644, 3.925, 5.763], [10.428, 0.563, 8.982], [2.143, 8.876, 11.638], [9.039, 10.405, 9.43], [4.219, 6.012, 6.899], [7.773, 5.666, 7.994], [6.551, 6.678, 5.974], [1.379, 2.159, 11.242], [4.782, 3.667, 11.324], [9.952, 3.869, 9.83], [0.819, 9.331, 6.807], [4.355, 1.998, 13.295], [2.749, 7.837, 8.322], [1.814, 3.294, 6.241], [8.133, 7.682, 10.004], [2.095, 1.27, 12.376], [3.983, 9.926, 13.056], [3.032, 1.986, 15.769], [2.846, 5.924, 12.109], [6.019, 4.172, 6.629], [0.948, 5.666, 8.58], [7.829, 0.438, 10.344], [6.383, 0.315, 9.611], [9.992, 1.498, 7.728], [9.948, 8.448, 11.948], [1.41, 1.772, 5.831], [3.703, 4.09, 10.124], [2.364, 9.515, 6.356], [7.235, 5.285, 6.484], [3.884, 7.14, 12.577], [2.365, 3.197, 10.506], [0.626, 7.765, 9.861], [9.203, 3.24, 11.109], [1.421, 2.188, 16.152], [4.112, 3.984, 8.547], [5.928, 7.349, 8.494], [10.37, 1.303, 6.147], [6.592, 5.608, 10.405], [0.037, 2.718, 11.974], [1.483, 3.366, 7.839], [7.81, 9.921, 11.582], [4.71, 8.917, 10.753], [8.486, 4.078, 12.251], [3.256, 5.598, 10.56], [8.346, 4.826, 5.368], [1.282, 1.472, 21.169], [3.02, 5.504, 23.019], [10.019, 0.253, 23.016], [8.32, 1.582, 21.175], [6.518, 8.032, 22.829], [6.222, 4.706, 20.015], [8.612, 4.059, 20.312], [2.91, 7.958, 20.612], [4.754, 6.844, 21.187], [1.324, 9.156, 20.657], [2.975, 6.335, 19.412], [10.02, 4.03, 24.405], [3.741, 3.899, 19.352], [8.268, 2.737, 24.776], [5.084, 1.508, 17.254], [1.269, 1.367, 23.298], [3.189, 1.341, 19.077], [4.768, 7.989, 24.784], [3.02, 4.029, 24.401], [6.685, 1.805, 19.116], [4.771, 1.366, 23.299], [6.407, 7.154, 19.084], [1.209, 6.748, 21.239], [1.685, 3.35, 17.364], [3.018, 2.778, 22.815], [3.73, 2.857, 17.525], [4.86, 1.879, 21.139], [1.273, 5.177, 24.835], [3.019, 0.251, 23.013], [8.269, 6.622, 23.316], [1.268, 2.736, 24.769], [8.146, 0.466, 17.07], [6.5, 4.628, 15.877], [8.27, 10.433, 24.832], [10.02, 5.506, 23.023], [6.226, 8.241, 20.766], [10.018, 9.286, 24.411], [10.144, 2.791, 20.722], [4.47, 9.332, 20.434], [4.769, 2.735, 24.771], [10.012, 2.782, 22.818], [4.763, 5.67, 18.917], [4.77, 5.176, 24.834], [-0.343, 7.948, 20.664], [10.01, 8.033, 22.83], [8.267, 7.99, 24.791], [6.889, 9.891, 19.878], [6.518, 2.78, 22.816], [7.467, 5.516, 17.474], [8.269, 1.37, 23.301], [6.709, 2.901, 20.721], [4.772, 6.618, 23.312], [6.521, 4.029, 24.404], [9.579, 9.487, 19.433], [7.865, 3.439, 15.328], [4.873, 4.462, 17.16], [2.916, 2.636, 20.684], [3.019, 9.285, 24.408], [6.521, 5.505, 23.021], [1.27, 10.432, 24.83], [7.99, 5.755, 19.387], [4.768, 10.432, 24.83], [1.267, 7.99, 24.783], [8.271, 5.178, 24.836], [5.155, 0.3, 19.017], [8.374, 0.547, 19.046], [6.52, 9.284, 24.41], [1.253, 3.895, 20.341], [1.27, 6.619, 23.313], [6.52, 0.252, 23.016], [3.017, 8.03, 22.827], [8.16, 7.111, 21.1], [3.011, 7.835, 17.101], [9.994, 1.736, 19.068], [6.644, 7.792, 16.697], [9.871, 6.528, 19.168], [9.24, 2.426, 14.077], [8.94, 0.31, 14.673], [3.224, 8.746, 15.896], [8.168, 10.102, 15.757], [5.31, 9.533, 17.587], [1.206, 5.333, 18.501], [1.913, 6.799, 16.907], [5.496, 4.177, 13.931], [4.365, 7.063, 17.346], [6.571, 6.336, 15.003], [2.652, 8.711, 18.366], [6.842, 5.602, 12.593], [0.584, 2.859, 14.995], [6.682, 9.904, 15.297], [8.651, 8.723, 16.181], [1.172, 10.584, 18.849], [4.523, 10.568, 15.644], [0.96, 0.795, 16.774]]}, "notes_on_the_results": {"known_limit": "Where our DFT code holds a lanthanide's 4f shell in the core, it uses pslibrary's PAW files with an added f projector. That projector was set by agreement with VASP, so a repeat in VASP isn't wholly independent. "}, "run_times": ["melt and quench of 2 cells with the learned potential PET-MAD, 64 runs (166 atoms): 2,978 to 6,451 s each on 4 vCPUs (AMD EPYC, Intel Xeon).", "r²SCAN relaxation in our DFT code, 128 runs (166 atoms): 169 to 1,270 s each on 16 vCPUs (AMD EPYC, Intel Xeon).", "HSE06 single point in our DFT code, 3 runs (166 atoms): 434 to 578 s each on 16 vCPUs (AMD EPYC)."]}